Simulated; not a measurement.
{"material": "I4/mmm Pa(101) on P2₁/m MoTe₂(001)", "family": "joints between two conductors", "design": {"substrate": "MoTe2 P2_1/m", "film": "Pa", "fit": 1}, "method": "One abrupt interface between two stoichiometric slabs in vacuum, at 0 K, with the film strained to the substrate. Indices are on the axes of each space group's standard setting. Each crystal was relaxed beforehand in r²SCAN+rVV10 in VASP. The learned potential PET-MAD ranked its faces and endings, and with D3 chose the arrangement, and but for magnetic metals and some other magnets set the film's thinning and inner displacements and each slab's far face, which DFT holds as they are. r²SCAN+rVV10 in our DFT code (PAW, 480 eV, dipole correction) relaxed up to 6 Å on each side of the interface, and the same atoms of each slab alone, for up to three pairs of endings. The values are those of the pair with the highest work of separation less the cost of its two cuts, which is the potential's less what the bare slabs gain in DFT.", "check_against_measurements": {"summary": "The works were compared with published values for 30 pairs. The 6 pairs of solid elements, whose values rest on estimated surface energies, were 0.27 J/m² off (root mean square), but the 24 of a metal on a carbide, nitride or boride, mostly measured as liquid drops and then raised by 28% (the median by which the solid metals' calculated surface energies exceed their liquids' measured surface tensions), were 1.3 J/m² too high on average, and their differences hardly beat predicting none (1.15 against 1.26 J/m²). The work functions of 41 faces, nearly all of elements, were 0.31 eV off, and 0.11 eV too low on average. Works between other compounds, and the distance, are unchecked. About a fifth of the library was added after this comparison: most of its magnets, ordered alloys and semimetals, every crystal of over 24 atoms, and those with Pr, Nd or a noble gas.", "properties": {"work of separation": {"bar": "missed, with an error in a change of 1.18 J/m², against a bar of 0.45 and 1.44 for predicting no change", "least_change_taken_as_resolved": "1.45 J/m²"}, "contact potential": {"bar": "missed, with an error in a change of 0.41 eV, against a bar of 0.30 and 0.82 for predicting no change", "least_change_taken_as_resolved": "0.45 eV"}}}, "warnings": ["Nothing tests how far the two crystals would react in time, or whether this interface could be grown. Other faces, endings or oxygen contents can give very different values."], "caution": "Some of these results are doubtful; see the notes after them.", "substrate": {"formula": "MoTe2", "space_group": "P2_1/m", "lattice_lengths_A": [6.331, 3.497, 14.167], "face": "(001)", "cells_in_the_ending": 1, "outer_planes_before_relaxing": "Te, Te at 0.6 Å, Mo₂ at 2.1 Å", "on_the_relaxed_bare_face": "each element's outermost atom lies at a depth of 0.0 Å for Te and 1.9 Å for Mo", "bare_work_function_eV": 4.75}, "film": {"formula": "Pa", "space_group": "I4/mmm", "lattice_lengths_A": [3.911, 3.911, 3.18], "face": "(101)", "cells_in_the_ending": 1, "outer_planes_before_relaxing": "Pa, Pa at 2.5 Å", "note": "The lattice lengths are the unstrained crystal's, and the bare levels the strained film's.", "bare_work_function_eV": 3.55}, "fit": "7 cells of Pa(101) on 3 of MoTe₂(001), with [1-3-1] along [100], in 66.4 Å² and 71 atoms; the film is strained by +0.2% and −3.9% in the plane and +3.9% along its normal", "values": {"work_of_separation_J_per_m2": 1.64, "shortest_distance_across_A": 3.06, "contact_potential_eV": -1.2}, "standard_errors": {"work_of_separation_J_per_m2": 0.03, "contact_potential_eV": 0.01, "shortest_distance_across_A": 0.01}, "definitions": {"work_of_separation_J_per_m2": "The energy to part the interface into two relaxed slabs, with the film still strained.", "shortest_distance_across_A": "The shortest distance between an atom of the substrate and one of the film.", "contact_potential_eV": "The film's work function less the substrate's, on the bare faces that join.", "standard_errors": "Rough allowances for tied endings, a field in a slab, charge in r²SCAN's bands or a semimetal's gap on the k-mesh. They aren't statistical, and leave out the method's own error."}, "search": ["the learned potential PET-MAD, with D3's dispersion, relaxed 32 placings of 2 pairs of endings, and has a work of separation of 2.17 J/m² for this one", "MoTe₂ ends, before relaxing and in one cell of its face, in Te, Te at 0.6 Å, Mo₂ at 2.1 Å"], "other_endings": ["in the same DFT with MoTe₂ ending in another arrangement of the same planes, which ranks 0.06 J/m² behind: contact potential −1.22 eV and work of separation 1.58 J/m², with a bare work function of 4.77 eV for MoTe₂ and Pa–Te nearest across (its joined cell's furthest atom, of Pa, moved 0.64 Å; less sure, for an unsettled relaxation)", "another pair of endings ties with the first, in this ranking or in the potential's alone, so its values could have come first"], "bonding": "shortest distance across 3.06 Å (Pa–Te, the film's atom first); contacts within 1.17 times their covalent radii and 0.7 Å of both atoms' shortest: Pa–Te 27.1 per nm² at 3.06–3.82 Å", "structure": {"cell_A": [[0.0, 6.331, 0.0], [-10.492, 0.0, 0.0], [0.0, 0.0, 38.4]], "symbols": "Te Te Mo Mo Te Te Te Te Mo Mo Te Te Te Te Mo Mo Te Te Te Te Mo Mo Te Te Te Te Mo Mo Te Te Te Te Mo Mo Te Te Pa Pa Pa Pa Pa Pa Pa Pa Pa Pa Pa Pa Pa Pa Pa Pa Pa Pa Pa Pa Pa Pa Pa Pa Pa Pa Pa Pa Pa Pa Pa Pa Pa Pa Pa", "substrate_atoms": 36, "positions_from_the_learned_potential_A": [[-4.37, 3.63, 7.36], [-6.12, 0.44, 7.93], [-6.12, 4.3, 9.3], [-4.37, 2.01, 9.51], [-4.38, 5.86, 10.85], [-6.12, 2.67, 11.46], [-6.08, 0.18, 14.36], [-4.41, 3.28, 14.86], [-4.37, 5.75, 16.28], [-6.12, 1.8, 16.53], [-6.13, 4.25, 17.95], [-4.3, 1.04, 18.45], [-0.87, 3.63, 7.36], [-2.62, 0.44, 7.93], [-2.62, 4.3, 9.3], [-0.88, 2.01, 9.51], [-0.88, 5.86, 10.85], [-2.62, 2.67, 11.46], [-2.67, 0.07, 14.26], [-0.86, 3.22, 14.92], [-1.03, 5.75, 16.25], [-2.73, 1.72, 16.38], [-2.67, 4.11, 17.76], [-0.79, 1.14, 18.28], [-7.87, 3.63, 7.36], [-9.62, 0.44, 7.93], [-9.62, 4.3, 9.3], [-7.87, 2.01, 9.51], [-7.88, 5.86, 10.85], [-9.62, 2.67, 11.46], [-9.6, 0.06, 14.43], [-7.77, 3.35, 14.92], [-7.71, 5.85, 16.34], [-9.39, 1.78, 16.45], [-9.61, 4.3, 17.66], [-7.84, 1.08, 18.62], [-10.47, 4.52, 31.04], [-8.31, 5.37, 28.54], [-0.47, 4.24, 25.93], [-9.29, 5.37, 23.57], [-7.03, 5.51, 21.04], [-2.97, 5.42, 31.04], [-0.82, 6.28, 28.54], [-3.47, 5.15, 25.93], [-2.1, 6.13, 23.31], [-9.77, 0.55, 21.23], [-5.97, 6.33, 31.04], [-3.82, 0.85, 28.54], [-6.47, 6.05, 25.93], [-4.73, 0.78, 23.2], [-2.34, 2.03, 20.72], [-8.97, 0.9, 31.04], [-6.81, 1.75, 28.54], [-9.47, 0.62, 25.93], [-7.63, 1.87, 23.24], [-5.83, 2.5, 20.67], [-1.47, 1.81, 31.04], [-9.81, 2.66, 28.54], [-1.97, 1.53, 25.93], [-0.28, 2.73, 23.49], [-9.28, 3.46, 20.61], [-4.47, 2.71, 31.04], [-2.32, 3.56, 28.54], [-4.97, 2.43, 25.93], [-2.99, 3.31, 23.1], [-1.11, 5.02, 20.3], [-7.47, 3.62, 31.04], [-5.31, 4.47, 28.54], [-7.97, 3.34, 25.93], [-6.04, 4.48, 23.49], [-4.23, 5.02, 20.42]], "relaxed_positions_A": [[-4.37, 3.63, 7.36], [-6.12, 0.44, 7.93], [-6.12, 4.3, 9.3], [-4.37, 2.01, 9.51], [-4.38, 5.86, 10.85], [-6.12, 2.67, 11.46], [-6.12, 0.06, 14.52], [-4.39, 3.21, 15.03], [-4.36, 5.68, 16.44], [-6.14, 1.73, 16.61], [-6.1, 4.2, 18.14], [-4.35, 0.97, 18.55], [-0.87, 3.63, 7.36], [-2.62, 0.44, 7.93], [-2.62, 4.3, 9.3], [-0.88, 2.01, 9.51], [-0.88, 5.86, 10.85], [-2.62, 2.67, 11.46], [-2.66, 0.02, 14.43], [-0.88, 3.18, 15.01], [-0.99, 5.67, 16.4], [-2.63, 1.67, 16.54], [-2.63, 4.09, 17.95], [-0.89, 0.94, 18.5], [-7.87, 3.63, 7.36], [-9.62, 0.44, 7.93], [-9.62, 4.3, 9.3], [-7.87, 2.01, 9.51], [-7.88, 5.86, 10.85], [-9.62, 2.67, 11.46], [-9.59, -0.0, 14.56], [-7.85, 3.26, 15.08], [-7.77, 5.74, 16.51], [-9.58, 1.7, 16.6], [-9.64, 4.17, 17.97], [-7.87, 1.12, 18.63], [-10.32, 4.85, 30.99], [-8.17, 5.7, 28.48], [-0.33, 4.57, 25.88], [-9.05, 5.25, 23.49], [-7.13, 5.79, 21.09], [-2.83, 5.75, 30.99], [-0.67, 6.6, 28.48], [-3.33, 5.47, 25.88], [-1.58, 6.23, 23.38], [-9.84, 0.67, 21.19], [-5.83, 6.66, 30.99], [-3.67, 1.18, 28.48], [-6.32, 6.38, 25.88], [-4.56, 0.76, 23.35], [-2.57, 1.82, 21.02], [-8.82, 1.23, 30.99], [-6.67, 2.08, 28.48], [-9.32, 0.95, 25.88], [-7.5, 1.69, 23.45], [-5.83, 2.41, 20.84], [-1.33, 2.13, 30.99], [-9.67, 2.99, 28.48], [-1.83, 1.86, 25.88], [-0.09, 2.62, 23.43], [-8.88, 3.39, 20.97], [-4.33, 3.04, 30.99], [-2.17, 3.89, 28.48], [-4.83, 2.76, 25.88], [-3.03, 3.48, 23.38], [-1.14, 4.53, 20.76], [-7.32, 3.94, 30.99], [-5.17, 4.79, 28.48], [-7.82, 3.66, 25.88], [-6.05, 4.36, 23.39], [-4.12, 5.08, 20.8]], "largest_force_eV_per_A": 0.068}, "notes_on_the_results": {"warnings": ["MoTe₂ has few states at its Fermi level, which its faces, strain or doping can therefore move, and it's calculated without spin–orbit coupling."]}, "run_times": ["structure search with the learned potential PET-MAD and D3 (71 atoms): 143 s on 16 vCPUs (AMD EPYC).", "r²SCAN+rVV10 relaxation of a slab in our DFT code, 8 runs (35 to 71 atoms): 1,018 to 3,924 s each on 16 vCPUs (AMD EPYC).", "r²SCAN+rVV10 single point of a slab in our DFT code, 2 runs (71 atoms): 1,301 to 1,846 s each on 60 vCPUs (AMD EPYC).", "r²SCAN+rVV10 relaxation of a slab in our DFT code, 2 runs (36 atoms): 54 to 80 s each on 16 vCPUs (AMD EPYC).", "r²SCAN+rVV10 single point of a slab in our DFT code, 2 runs (36 atoms): 109 to 159 s each on 16 vCPUs (AMD EPYC).", "r²SCAN+rVV10 single point of a slab in our DFT code (35 atoms): 701 s on 16 vCPUs (AMD EPYC)."]}